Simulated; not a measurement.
{"film": "amorphous In–Ga–Zn oxide (In:Ga:Zn = 3:2:1)", "defect": "an oxygen vacancy", "method": "Plane-wave PAW DFT in VASP 6.6.1, with the potentials In_d, Ga_d_GW, Zn, O and H, at 450 eV, in a periodic amorphous cell of about 72 metal atoms, made self-consistent at the one k-point (¼, ¼, ¼). Each run begins with a rough one in PBEsol, which in a charged cell gives a BRMIX warning, as it starts from neutral atoms. Every run is a single point at a structure that r²SCAN relaxed in our DFT code, in a cell that a learned potential had quenched. A defect's structure is a minimum from a search about one site. It needn't be the lowest there, nor its charge the stable one. The cell has one defect for about 100 O, and a uniform background cancels any charge. Its O are matched to the perfect film's by the least movement, which also names any vacant site, and a distance from the defect is from the nearest of that site and its H. r²SCAN and LAK are meta-GGAs, and HSE06 is a screened hybrid. A shift is a core electron's binding energy, as XPS sees it, less its element's mean in the perfect cell. An initial-state shift has no hole, and is that of the depth of r²SCAN's 1s level, for the metals too. A shift with the hole comes from the cost in total energy of taking an electron from one atom's O 1s, In 3d, Ga 2p or Zn 2p shell and out of the cell, while the valence electrons relax, without spin, and the atoms and the other core electrons are held. That cost less the 1s level's depth is set against its mean over eight O, or two atoms of that metal, drawn at random from the perfect cell, and the difference is added to the initial-state shift. A defect's cell is aligned with the perfect one on the levels of the half of the atoms that lie furthest from the defect. The atoms described are any hydroxyl's O, the nearest metal to any H on metal and, where electrons are trapped, the nearby metal or pair of metals whose spheres gain most s electrons in r²SCAN. Beside an H, those must also match the metals that hold the electrons in our DFT code. If that leaves no O or no metal, the most changed one is added, which is that within 4 Å whose 1s level the defect moves most, up or down. In, Ga and Zn count as bonded to O within 2.65, 2.35 and 2.5 Å, and to H within 2.45, 2.2 and 2.25, and H to O within 1.3.", "film's_making": "The film is modelled by 8 cubic, periodic and stoichiometric cells of 174 atoms, with no surface and no hydrogen of their own. A learned potential cooled each from a melt, at 10 K/ps from 1,900 to 700 K, at no pressure. r²SCAN relaxed the cells to zero pressure, though a cube keeps a shear stress of about 1 GPa, and aged them: it put a vacancy (neutral, and +2) or a proton at each O, or a hydride beside each metal atom, relaxed, undid that and relaxed again, and kept any form that was over 0.04 eV lower with no O–O or metal–metal bond. A wider search can still find lower ones. A sputtered or ALD film isn't made so, and its structure may differ.", "known_errors": "An initial-state shift can have the wrong sign beside a defect: in our first 450 or so defects, r²SCAN's hole added 0.4 to 1.0 eV at a hydroxyl, and took 0.3 to 1.0 eV from a metal with trapped electrons, 0.2 ± 0.1 from a hydride's metal and 0.1 ± 0.2 from an O beside a vacancy. Beside a charged defect that was alone, with no free carriers, the shifts would be roughly 0.2 eV higher for each positive charge and lower for each negative one, which can be 100% of them, and that isn't added. The few drawn atoms leave the zero of the shifts with a hole unsure by about 0.04 eV, or 8% of a shift of 0.5 eV. In five defects' cells, a cutoff of 600 eV or four k-points moved r²SCAN's shifts by at most 0.01 eV, or 2% of their mean size. Between gases, such shifts were within about 5% of those of PySCF with all electrons, though each metal had only two or three gases. No larger cell was tried, and no second code has repeated a film.", "lab_check": "Against hydroxyls' measured O 1s shifts in eight crystalline hydroxides and oxyhydroxides, r²SCAN's were 14% (0.16 eV) off on average, mostly too small, which passes our bar of 25%. LAK's and HSE06's were 12% off. In amorphous InGaZnO₄, ZnGa₂O₄ and ZnAl₂O₄, seven separations of O 1s from a metal's line, less the same in that metal's own oxide, were 92% (0.23 eV) off in r²SCAN, which misses that bar, though the sources themselves scatter by 0.1 to 0.3 eV. The shifts of metal–metal bonds in GaSe and InSe had the right sign and were 33% too small, but are too few for a test. No shift at a vacancy or a hydride was checked.", "series": "XPS shifts: oxygen vacancies in amorphous In–Ga–Zn oxide (In:Ga:Zn = 3:2:1)", "cell": {"name": "cell 6, site 150", "atoms_with_no_defect": "In36 Ga24 Zn12 O102", "side_Å": 13.09, "film's_density_g/cm³": 6.15}, "charge": "+2", "metals_about_the_vacant_site_in_the_perfect_film": "InGaZn", "atoms_within_4_Å_of_the_defect_or_described_below,_by_their_numbers_in_this_cell,_xyz_in_Å": "the vacant site: 0.00 0.00 0.00; O 94: 0.21 2.02 -0.09; Ga 59: -0.81 1.19 -1.50; Zn 64: 1.48 -1.37 -0.58; In 5: 0.82 1.18 1.67; O 86: 1.94 -0.45 1.12; O 106: -1.37 -1.91 0.08; O 153: -1.75 -0.27 -2.04; O 171: -2.71 0.84 0.92; O 128: 0.65 1.40 -2.58; O 115: -0.68 0.51 2.97; Ga 44: -2.80 -1.02 0.91; Ga 46: -1.59 -2.14 -1.99; O 141: 0.27 -2.42 -2.29; O 93: 3.08 -0.53 -1.30; O 162: -2.02 2.57 -1.43; O 124: 1.77 -3.18 0.01; In 7: 2.18 2.46 -1.56; Zn 66: 1.92 -1.84 2.64; In 19: -0.50 -3.52 1.25; O 117: 0.07 -2.42 2.89; Ga 47: -2.25 1.50 2.63; In 11: -1.18 3.69 0.29", "atoms": [{"line": "O 1s of atom 94", "is": "the most changed O within 4 Å", "neighbours_(and_how_many_O_each_metal_has)": "Ga at 1.93 Å (4 O), In at 2.04 Å (4 O), In at 2.20 Å (5 O), In at 2.50 Å (5 O)", "from_the_defect_Å": 2.03, "in_the_perfect_film": "In at 2.06 Å (5 O), In at 2.07 Å (6 O), In at 2.13 Å (5 O)", "moved_from_there_Å": 0.83, "initial-state_shift_in_r²SCAN_eV": 1.12, "of_which_the_change_from_the_perfect_film_eV": 1.45, "shift_with_the_hole_eV": {"r²SCAN": 1.03, "LAK": 1.06, "HSE06": 1.08}}, {"line": "Ga 2p of atom 59", "is": "the most changed metal within 4 Å", "neighbours": "O at 1.82, 1.83, 1.84 and 1.93 Å; nearest metal In at 3.10 Å", "from_the_defect_Å": 2.08, "in_the_perfect_film": "O at 1.82, 1.85, 1.86 and 1.88 Å; nearest metal Zn at 3.25 Å", "moved_from_there_Å": 0.31, "initial-state_shift_in_r²SCAN_eV": 0.58, "of_which_the_change_from_the_perfect_film_eV": 0.73, "shift_with_the_hole_eV": {"r²SCAN": 0.54, "LAK": 0.53, "HSE06": 0.59}}], "other_atoms_within_4_Å": {"columns": "the atom (and its neighbours), its distance from the defect in Å, its initial-state shift in r²SCAN, and the change in that from the perfect film, in eV", "rows": ["Zn 64 (4 O) 2.10 0.88 0.57", "In 5 (4 O, was 5 O) 2.21 0.54 0.70", "O 86 (In2Zn2, was In3Zn2) 2.28 0.39 0.49", "O 106 (InGa2, was In2Ga2) 2.35 0.27 0.28", "O 153 (InGa2) 2.71 0.58 0.38", "O 171 (InGa2) 2.98 0.41 0.11", "O 128 (In2Ga) 3.00 0.30 0.33", "O 115 (In2Ga2) 3.09 0.58 0.20", "Ga 44 (4 O) 3.11 0.38 0.10", "Ga 46 (5 O) 3.32 0.29 0.23", "O 141 (InGa2Zn, was InGa2) 3.34 1.07 0.56", "O 93 (InGaZn) 3.38 0.38 -0.01", "O 162 (In3Ga) 3.57 0.37 0.12", "O 124 (In3Zn) 3.64 0.48 0.09", "In 7 (5 O) 3.64 0.48 0.40", "Zn 66 (4 O) 3.75 0.19 -0.03", "In 19 (6 O) 3.77 0.13 -0.02", "O 117 (InGaZn) 3.77 0.25 -0.15", "Ga 47 (4 O) 3.77 0.24 0.08", "In 11 (5 O, was 6 O) 3.88 0.47 0.44"]}, "initial-state_shifts_in_r²SCAN_of_the_cell's_101_O": {"mean_change_from_the_perfect_film_of_the_12_within_4_Å_eV": 0.32, "greatest_eV": {"here": 1.12, "at_the_same_sites_in_the_perfect_film": 0.76}, "number_over_+0.8_eV": {"here": 2, "at_the_same_sites_in_the_perfect_film": 0}}, "rough_addition_to_the_shifts_beside_the_defect_if_it_were_alone,_with_no_background_or_free_carriers,_as_a_point_charge_in_the_film's_calculated_static_permittivity_eV": 0.36, "mean_seconds_for_one_hole_on_16_vCPUs,_with_the_last_two_starting_from_r²SCAN's_orbitals": {"the start in PBEsol": 396, "r²SCAN": 571, "LAK": 739, "HSE06": 3624}, "run_times": ["r²SCAN ground state, with core levels and field gradients, in VASP, 2 runs (173 to 174 atoms): 539 to 574 s each on 16 vCPUs (Intel Xeon).", "single points with a core hole in r²SCAN, then LAK, then HSE06, in VASP, 2 runs (173 atoms): 5,008 to 5,659 s each on 16 vCPUs (AMD EPYC, Intel Xeon).", "LAK ground state, with core levels and field gradients, in VASP (173 atoms): 640 s on 16 vCPUs (AMD EPYC).", "HSE06 ground state, with core levels and field gradients, in VASP (173 atoms): 3,820 s on 16 vCPUs (AMD EPYC)."]}